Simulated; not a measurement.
{"formula": "Ba4NbAs4", "space_group": "P4_2/nmc", "property": "magnetic ordering temperature, exchange couplings and magnons", "method": {"name": "r²SCAN linear response, with a classical Monte Carlo", "program": "The DFT code and UppASD 6.0.2"}, "notes": ["The spins are turned slightly, with all the electrons free to relax, and the energy is mapped on E = −Σ J e·e over pairs of unit vectors, so a positive J favours parallel spins.", "The Curie–Weiss temperature is much rougher than an ordering temperature, and can have the wrong sign where couplings compete.", "A coupling's neighbours are the number of such pairs that an atom of its first site has, on average."], "caution": "Some of these results are doubtful; see the notes after them.", "values": {"curie_temperature_K": 98, "mean_field_temperature_K": 121, "curie_weiss_temperature_K": 121, "model_keeps_the_order": true, "magnon_bandwidth_meV": 88, "mean_spins_with_what_they_induce_μB": {"Nb": 0.91}, "chief_couplings": [{"pair": "Nb–Nb", "distance_Å": 6.91, "neighbours": 2, "J_meV": 1.96}, {"pair": "Nb–Nb", "distance_Å": 7.52, "neighbours": 8, "J_meV": 2.51}, {"pair": "Nb–Nb", "distance_Å": 9.44, "neighbours": 4, "J_meV": 1.5}, {"pair": "Nb–Nb", "distance_Å": 11.7, "neighbours": 8, "J_meV": 0.32}, {"pair": "Nb–Nb", "distance_Å": 12.33, "neighbours": 8, "J_meV": 0.11}]}, "structure": {"origin_choice": 2, "cell": {"a": 9.441, "c": 6.908}, "sites": [["Ba", "8g", 0.25, 0.0281, 0.5712], ["Nb", "2a", 0.75, 0.25, 0.75], ["As", "8g", 0.25, 0.529, 0.0506]], "relaxed_in": "r²SCAN+rVV10", "starting_structure": "a calculated one from the Alexandria database"}, "ground_state": {"method": "r²SCAN+rVV10", "program": "dft", "energy_above_hull_meV_per_atom": 74, "magnetic_order": "ferromagnetic"}, "notes_on_the_results": {"notes": ["No d or f shell in it has a moment of over 0.25 μB, so the model takes the atoms with the largest moments for its spins. Such moments needn't act as rigid spins, so its temperatures may be far off.", "In this calculation it is a metal. The moment on Ba (0.13 μB) counts as induced, and not as a spin. Induced moments are by Hirshfeld's partitioning.", "All of one atom's couplings add up to: Nb +31.4 meV. The model fades them out between 12 and 24 Å, and each sum is of the faded ones, though the chief couplings are given whole.", "In the model this order is stable against every small turn, so no spiral, canting or other order lies lower.", "Moments this small change their size as they turn, which the model leaves out, so the temperatures may be wrong by a factor of two or more.", "The magnons are from linear spin-wave theory without anisotropy, and the stiffness D of ħω = Dq² is 664 meV Å², the geometric mean of three principal values that run from 540 to 740. That is an exchange stiffness A of 0.79 pJ/m. But the long waves depend too much on distant couplings for that to be given as a value. The higher magnons would be broadened by the electrons' spin flips. The model holds these small moments at a fixed size, so its magnons may be far off.", "The response is on a k-mesh of 224 points, with a smearing of 0.1 eV.", "A metal's distant couplings converge slowly. In our test on 142 metals of up to 16 atoms, by the force theorem, a k-mesh 1.5 times as fine, with the couplings faded out by 36 Å, changed the mean-field temperature by a median 1%. It changed those stiffnesses and magnon speeds that we would give as values by a median 3%, and one in ten by over 14%, and it reversed the order's stability against small turns in 9 of the metals.", "The remaining notes are on the crystal's structure and ground state.", "DFT often gives a metal weak moments that the real one lacks, so this one's may not be real."]}, "run_times": {"this_property": ["r²SCAN single point (18 atoms, 24 k-points, spin-polarised, light settings): 14 s on 4 vCPUs (AMD EPYC).", "r²SCAN single point with exchange couplings (18 atoms, 224 k-points, spin-polarised): 4.3 min on 16 vCPUs (Intel Xeon).", "UppASD, classical Heisenberg Monte Carlo temperature scan with the model's ground state and spin waves (2 spins and 186 couplings per cell, supercells of some thousands of spins): 3.3 min on 2 vCPUs (Intel Xeon).", "Together these used 76 vCPU-minutes."]}}